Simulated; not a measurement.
{"formula": "Sr2PdAg3In4", "space_group": "P-4m2", "property": "relaxed structure and formation energy", "method": {"name": "r²SCAN", "program": "dft", "known_error": "On alloys and other crystals with few anions or none in our tests, it missed measured formation enthalpies by 0.05 eV per atom and volumes by 1.5% on average. Its competing phases and elements may have used any of our builds. Put on one zero, their energies agreed within 0.13 meV per atom in nine of ten, but about one magnetic run in fifty ended in another state."}, "notes": ["A learned potential took the relaxation's first steps, and DFT finished it. No distortion of lower symmetry was looked for, except any that an order of spins or orbitals brings, so the crystal may be unstable against one.", "The hull is built from a list of measured and predicted phases of these elements, in the same method. Most of those were relaxed by a learned potential and then loosely by DFT, which in a few left the potential's cell as it was.", "In our tests the cohesive energies of 22 transition metals missed by 0.4 eV per atom on average, and a compound carries its elements' errors in proportion.", "The states at the Fermi level are averaged over about 0.1 eV.", "A label such as Ag1 counts that element's sites, in the structure's order.", "The formation energy is relative to fcc Sr (ferromagnetic in r²SCAN, unlike the real metal; the moments lower that metal by about 8 meV per Sr atom), fcc Pd (ferromagnetic in r²SCAN, unlike the real metal; the moments lower that metal by about 10 meV per Pd atom), fcc Ag and tetragonal In.", "Our list of phases has no other structure of this formula, so none was compared."], "values": {"formation_energy_eV_per_atom": -0.412, "energy_above_hull_meV_per_atom": 53, "cohesive_energy_eV_per_atom": 3.0, "band_gap_eV": 0.0, "states_at_fermi_level_per_eV_per_atom": 0.51, "unenhanced_sommerfeld_coefficient_mJ_per_K2_per_mol_of_atoms": 1.2, "density_g_per_cm3": 7.06, "volume_Å3_per_atom": 25.03, "magnetic_order": "none", "dimensions_of_bonding": 3, "is_polar": false, "nearest_neighbours_Å": {"Ag–In": 2.7, "Pd–In": 2.7, "Sr–Ag": 3.57}, "neighbours": {"Sr": "6 Ag (4 at 3.57 and 2 at 3.62 Å), 8 In (4 at 3.60 and 4 at 3.76 Å) and 2 Pd at 3.62 Å", "Pd": "4 In at 2.70 Å, 4 Ag at 3.31 Å and 4 Sr at 3.62 Å [distorted cuboctahedron]", "Ag1": "4 In at 2.70 Å, 4 Pd at 3.31 Å and 4 Sr at 3.62 Å [distorted cuboctahedron]", "Ag2": "5 In (1 at 2.74 and 4 at 2.84 Å) and 4 Sr at 3.57 Å", "In1 and In2": "4 Ag at 2.84 Å, 4 In at 3.31 Å and 4 Sr at 3.76 Å [distorted cuboctahedron]", "In3": "2 Pd at 2.70 Å, 3 Ag (2 at 2.70 and 1 at 2.74 Å) and 4 Sr at 3.60 Å"}, "lowest_mixture_of_other_formulas": [{"formula": "SrPdIn2", "space_group": "Cmcm", "share_of_atoms": 0.4, "formation_energy_eV_per_atom": -0.697, "structure_is_from": "the Materials Project"}, {"formula": "SrIn2", "space_group": "P6_3/mmc", "share_of_atoms": 0.3, "formation_energy_eV_per_atom": -0.621, "structure_is_from": "the Materials Project"}, {"formula": "Ag", "share_of_atoms": 0.3}], "energy_above_that_mixture_meV_per_atom": 53}, "structure": {"cell": {"a": 4.684, "c": 11.409}, "sites": [["Sr", "2g", 0, 0.5, 0.2419], ["Pd", "1a", 0, 0, 0], ["Ag", "1b", 0.5, 0.5, 0], ["Ag", "2g", 0, 0.5, 0.6415], ["In", "1c", 0.5, 0.5, 0.5], ["In", "1d", 0, 0, 0.5], ["In", "2g", 0, 0.5, 0.882]], "relaxed_in": "r²SCAN", "before_relaxation": {"source": "a calculated one from the Alexandria database", "space_group": "P-4m2", "cell": {"a": 4.677, "c": 11.728}, "sites": [["Sr", "2g", 0, 0.5, 0.2444], ["Pd", "1a", 0, 0, 0], ["Ag", "1b", 0.5, 0.5, 0], ["Ag", "2g", 0, 0.5, 0.6427], ["In", "1c", 0.5, 0.5, 0.5], ["In", "1d", 0, 0, 0.5], ["In", "2g", 0, 0.5, 0.8772]]}}, "notes_on_the_results": {"notes": ["No lower state came from starting with parallel spins."]}, "run_times": {"relaxation_and_ground_state": ["The learned potential PET-MAD, first guess at the structure, which DFT may not use (10 atoms): 16 s on 4 vCPUs (AMD EPYC).", "r²SCAN single point, 5 runs (10 atoms): from 11 s (128 k-points, light settings) to 32 s (384 k-points) on 4 vCPUs (AMD EPYC), summing to 1.7 min.", "r²SCAN relaxation (10 atoms, 144 k-points, 6 steps): 34 s on 4 vCPUs (AMD EPYC).", "r²SCAN single point with band energies (10 atoms, 196 k-points, bands at 101 k-points): 17 s on 16 vCPUs (AMD EPYC).", "Together these used 15 vCPU-minutes."]}}